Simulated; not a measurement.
{"formula": "Mg30AlVO32", "space_group": "P4/mmm", "property": "relaxed structure and formation energy", "method": {"name": "r²SCAN+U (U = 1 eV on V)", "program": "dft", "known_error": "On oxides and halides with a U in our tests, it missed measured formation enthalpies by 0.03 eV per atom and volumes by 1% on average. Its competing phases and elements may have used any of our builds. Put on one zero, their energies agreed within 0.13 meV per atom in nine of ten, but about one magnetic run in fifty ended in another state."}, "notes": ["A learned potential took the relaxation's first steps, and DFT finished it. No distortion of lower symmetry was looked for, except any that an order of spins or orbitals brings, so the crystal may be unstable against one.", "The hull is built from a list of measured and predicted phases of these elements, in the same method. Most of those were relaxed by a learned potential and then loosely by DFT, which in a few left the potential's cell as it was.", "The energies of the metals with a U, and of O₂, F₂ and Cl₂, each have a shift that is fitted to measured formation enthalpies.", "The states at the Fermi level are averaged over about 0.1 eV.", "A label such as Mg1 counts that element's sites, in the structure's order.", "The formation energy is relative to hcp Mg, fcc Al, V's fitted energy and O₂'s fitted energy.", "r²SCAN+U can choose the wrong magnetic order, or give one to a crystal that really has none."], "caution": "Some of these results are doubtful; see the notes after them.", "structure": {"cell": {"a": 8.444, "c": 8.444}, "sites": [["Mg", "1a", 0, 0, 0], ["Mg", "1c", 0.5, 0.5, 0], ["Mg", "2e", 0, 0.5, 0.5], ["Mg", "2f", 0, 0.5, 0], ["Mg", "4j", 0.2504, 0.2504, 0], ["Mg", "4k", 0.2504, 0.2504, 0.5], ["Mg", "8s", 0.2507, 0, 0.2492], ["Mg", "8t", 0.2499, 0.5, 0.2492], ["Al", "1b", 0, 0, 0.5], ["V", "1d", 0.5, 0.5, 0.5], ["O", "2g", 0, 0, 0.2651], ["O", "2h", 0.5, 0.5, 0.2459], ["O", "4i", 0, 0.5, 0.2519], ["O", "4l", 0.2475, 0, 0], ["O", "4m", 0.2342, 0, 0.5], ["O", "4n", 0.2489, 0.5, 0], ["O", "4o", 0.2434, 0.5, 0.5], ["O", "8r", 0.2496, 0.2496, 0.2506]], "relaxed_in": "r²SCAN+U (U = 1 eV on V)", "before_relaxation": {"source": "a calculated one from the Materials Project", "space_group": "P4/mmm", "cell": {"a": 8.542, "c": 8.543}, "sites": [["Mg", "1a", 0, 0, 0], ["Mg", "1c", 0.5, 0.5, 0], ["Mg", "2e", 0, 0.5, 0.5], ["Mg", "2f", 0, 0.5, 0], ["Mg", "4j", 0.2506, 0.2506, 0], ["Mg", "4k", 0.2504, 0.2504, 0.5], ["Mg", "8s", 0.2508, 0, 0.2493], ["Mg", "8t", 0.2501, 0.5, 0.249], ["Al", "1b", 0, 0, 0.5], ["V", "1d", 0.5, 0.5, 0.5], ["O", "2g", 0, 0, 0.2652], ["O", "2h", 0.5, 0.5, 0.2454], ["O", "4i", 0, 0.5, 0.252], ["O", "4l", 0.2477, 0, 0], ["O", "4m", 0.2345, 0, 0.5], ["O", "4n", 0.2492, 0.5, 0], ["O", "4o", 0.2431, 0.5, 0.5], ["O", "8r", 0.2498, 0.2498, 0.2506]]}}, "values": {"formation_energy_eV_per_atom": -2.967, "energy_above_hull_meV_per_atom": 58, "band_gap_eV": 0.0, "states_at_fermi_level_per_eV_per_atom": 0.03, "unenhanced_sommerfeld_coefficient_mJ_per_K2_per_mol_of_atoms": 0.06, "density_g_per_cm3": 3.64, "volume_Å3_per_atom": 9.41, "magnetic_order": "ferromagnetic", "kind_of_order_is_decided_in_this_method": false, "net_moment_μB_per_formula_unit": 3.03, "dimensions_of_bonding": 3, "is_polar": false, "nearest_neighbours_Å": {"Al–O": 1.98, "Mg–O": 2.06, "V–O": 2.15}, "neighbours": {"Mg1, Mg3 and Mg4": "6 O at 2.06 to 2.24 Å [MgO₆ octahedron]", "Mg2, Mg5, Mg6, Mg7 and Mg8": "6 O at 2.08 to 2.12 Å [MgO₆ octahedron, angles 83 to 93°]", "Al": "6 O at 1.98 Å [AlO₆ octahedron]", "V": "6 O (2 at 2.15 and 4 at 2.17 Å) [VO₆ octahedron]", "O1 and O5": "1 Al at 1.98 Å and 5 Mg at 2.12 to 2.24 Å", "O2 and O7": "5 Mg at 2.06 to 2.12 Å and 1 V at 2.15 to 2.17 Å", "O3, O4, O6 and O8": "6 Mg at 2.09 to 2.13 Å"}, "shortest_distances_of_other_pairs_Å": {"Mg–Mg": 2.98, "Mg–V": 2.98, "Mg–Al": 2.99}, "lowest_mixture_of_other_formulas": [{"formula": "MgO", "space_group": "Fm-3m", "share_of_atoms": 0.925, "formation_energy_eV_per_atom": -3.047, "structure_is_from": "the Materials Project"}, {"formula": "MgAl2O4", "space_group": "Fd-3m", "share_of_atoms": 0.044, "formation_energy_eV_per_atom": -3.339, "structure_is_from": "the Materials Project"}, {"formula": "AlV2O4", "space_group": "I4_1/amd", "share_of_atoms": 0.022, "formation_energy_eV_per_atom": -2.772, "structure_is_from": "the Materials Project"}, {"formula": "V", "share_of_atoms": 0.009}], "energy_above_that_mixture_meV_per_atom": 58}, "notes_on_the_results": {"notes": ["Another state ties with parallel spins, which are shown by convention.", "Through its 6 O, each Mg shares edges with 10 to 12 Mg, 0 to 1 Al and 0 to 1 V, and corners with 2 to 6 Mg (Mg–O–Mg 172 to 180°), 0 to 2 Al and 0 to 2 V. Through its 6 O, Al shares edges with 12 Mg, and corners with 6 Mg. Through its 6 O, V shares edges with 12 Mg, and corners with 6 Mg.", "No other structure of this formula was found to lie lower.", "The lowest calculated mixture of competing phases rests on the fitted energy of V, with which that metal's compounds are usually off by 0.1 eV for each of its atoms, and seldom by over 0.3. Alloys and other metal-rich compounds of V are left out in r²SCAN+U, and one of them might lower the mixture.", "The magnetic order is undecided, since the lowest states are too close to rank with confidence.", "Occupations of the d shells' natural orbitals, out of 1 for each spin, with U = 1 eV on V: V, majority 0.99 × 3, 0.16, 0.15 and minority 0.13 × 2, 0.05 × 3.", "The electrons with a U may settle in several states, and this is the lowest that a search found in this cell.", "Its Fermi level lies about 1.2 eV above a gap of about 2.5 eV, with 1 electron between them for every 64 atoms.", "The crystal comes out as a metal with its U, which suits insulators: a U favours moments, and an order of charges or orbitals that would open a gap can be missed."]}, "run_times": {"relaxation_and_ground_state": ["The learned potential PET-OMat, first guess at the structure, which DFT may not use (64 atoms): 12 s on 4 vCPUs (AMD EPYC).", "r²SCAN+U single point, 17 runs (spin-polarised): from 16 s (64 atoms, 3×3×3 k-mesh, light settings) to 4.0 min (128 atoms, 144 k-points) on 16 vCPUs (Intel Xeon), summing to 15 min.", "r²SCAN+U search for the lowest filling of the orbitals, 2 runs (64 atoms, 4 k-points, spin-polarised, light settings): 63 to 64 s each on 4 vCPUs (Intel Xeon).", "r²SCAN+U relaxation (64 atoms, 5×5×5 k-mesh, spin-polarised, 4 steps): 2.1 min on 16 vCPUs (Intel Xeon).", "r²SCAN+U single point (64 atoms, 54 k-points, light settings): 24 s on 16 vCPUs (Intel Xeon).", "r²SCAN+U single point with band energies (64 atoms, 288 k-points, bands at 61 k-points, spin-polarised): 2.9 min on 16 vCPUs (Intel Xeon).", "Together these used 5.5 vCPU-hours."]}}